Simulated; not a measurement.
{"fragment": "H", "formula": "H", "covered_by": "I*, 4 in the cell, or 4.3 a nm²", "face": "NiAl(110)", "about": "Part of a network of reactions for the thermal atomic layer deposition of NiAl on itself. The slab was cut from the crystal at rev-vdW-DF2's lattice (a = 2.881 Å), and is 6.2 Å thick, with its lowest 50% of atoms held and Al and Ni outermost. In rev-vdW-DF2 it had the lowest surface energy of 8 endings of 5 low-index faces that aren't polar, each in its smallest cell, at chemical potentials midway between those of the film's equilibria with its two neighbouring solids. In rev-vdW-DF2's tests of this slab with Cl, CO and an adatom, a finer k-mesh than the energies' moved an energy of adsorption by up to 0.02 eV (1.2%), a wider cell (where the site was the same) by 0.01 eV (1.1%), and more held layers by 0.04 eV (2.9%), where the percentages are of those energies' mean size.", "method": "Plane-wave PAW DFT in our DFT code. rev-vdW-DF2 made the structures and vibrations, from starts that learned potentials proposed, and r²SCAN+rVV10, optB88-vdW and RPBE are single points on those structures. optB88-vdW is close kin to rev-vdW-DF2, so their agreement shows little. RPBE has no dispersion, so it binds large fragments too weakly, to the slab and to each other. A star marks what is adsorbed. Energies are electronic, with no zero-point energy unless they say so. PET-MAD ran with D3 dispersion. The slab is Al32Ni32, with its lowest 32 atoms held, in a cell of 0.94 nm² by 22.5 Å, with a dipole correction. Its k-mesh is 2×2 shifted for structures and 3×3 for energies, which are extrapolated from a Gaussian smearing of 0.2 eV. Each energy had a search for lower electronic states. rev-vdW-DF2's also tested for a magnet, and the other methods have spin only where it found one. In a bond or a structure the slab's atoms are marked (s) and the layer's (l), and z is from the slab's highest atom under the layer alone. Atoms count as bonded within 1.22 times the sum of their covalent radii plus 0.1 Å, and hollows of different stacking aren't told apart. Wavenumbers are with the slab held still, so by the reduced mass the stretch of a bond to one of its atoms is too low, by up to about half where that atom is much the lighter. The layer is held still too, so the stretch of a heavy atom's bond to one of its light atoms can be several times too low. The layer's copies are spectators, and whatever the equation names is added to them. Every structure has that same count, which stay whole on the slab but are arranged anew, and its energy is taken against the layer alone, as its own search arranged it, which needn't be the lowest way. What is added can squeeze the spectators into the rest of a small cell, which can cost more than on a wide face at this coverage. Only a metal atom that is added, bare or in a complex, may bond to spectators, and not if one of its ligands is their like. Any other bond to one counts as another species, and so as another step. Whether such a layer would form, or last at a process's temperature, isn't tested here.", "the_layer_alone_in_rev-vdW-DF2": {"copies_by_their_bonds": {"I to 2 Al and 2 Ni": 4}}, "known_errors": ["Against 9 binding energies of H, O and small molecules on Ru, Rh and Ir, derived from measurements, the mean absolute error was 0.33 eV (29% of the mean size) in rev-vdW-DF2, 0.49 (43%) in r²SCAN+rVV10, 0.33 (29%) in optB88-vdW and 0.29 (25%) in RPBE. In rev-vdW-DF2, all of them were too strong. RPBE's error is mostly that of NH₃ and two alkanes, which it binds too weakly or not at all. In rev-vdW-DF2, 7 differences between them of over 0.2 eV (0.61 on average) were 25% off, and 100% had the right sign. So rev-vdW-DF2 missed our pass mark (0.2 eV and 25%, with differences under 50% off and 85% right in sign). Trends between faces are barely tested. No measured case had a halogen, a precursor or a large ligand, or was on Mo or a compound.", "That check is of clean faces. Among spectators only two values were checked, water's binding among O on Ru and CO's barrier to burning among O on Rh (with 0.44 of a layer, against the measured 0.5), and the mean absolute error was 0.18 eV (20% of the mean size) in rev-vdW-DF2, 0.33 (37%) in r²SCAN+rVV10, 0.18 (21%) in optB88-vdW and 0.27 (30%) in RPBE. These are too few for a pass.", "A lower arrangement may exist. A fragment that is no step's reactant has seldom had such a start.", "Of 161 random states and tops on covered faces, a search twice as long from another seed found one lower by over 0.1 eV for 29 (18%), by 1.12 eV at most, and only a higher one for 25. It found one for 1 of the 2 that had none.", "In 14 random cases with no spin in the narrower cells, VASP's r²SCAN+rVV10 gave the saddles' heights over their two ends within 0.008 eV of this program's on average (1.0% of their mean size), and 0.04 eV at worst."], "search": "The learned potential PET-MAD relaxed 56 starts, and then 32 changes to the lowest. Another learned potential relaxed the lowest again. DFT relaxed 5 of the proposed structures.", "reaction": "0.5 H2(g) → H*", "its_energy_eV": {"covered": {"rev-vdW-DF2": -0.13, "r²SCAN+rVV10": -0.25, "optB88-vdW": -0.09, "RPBE": 0.0, "range": "0.25 eV, 213% of their mean size (0.16 eV without RPBE)", "signs": "too near zero to tell"}, "clean": {"rev-vdW-DF2": -0.31, "r²SCAN+rVV10": -0.45, "optB88-vdW": -0.25, "RPBE": -0.18}}, "rise_from_the_clean_face_eV": {"rev-vdW-DF2": 0.18, "r²SCAN+rVV10": 0.2, "optB88-vdW": 0.16, "RPBE": 0.18, "range": "0.04 eV, 22% of their mean size (0.04 eV without RPBE)", "signs": "agree"}, "in_rev-vdW-DF2": {"bonded": "H to 1 Al and 2 Ni", "bonded_on_the_clean_face": "H to 1 Al and 2 Ni", "bonds_to_the_slab_Å": {"H1–Ni(s)": [1.69, 1.69], "H1–Al(s)": [1.9]}, "bader_charge_e": -0.44, "work_function_eV": {"the_layer_alone": 4.27, "with_it": 4.26}, "wavenumbers_cm-1": "641 1068 1102", "to_the_nearest_spectators_Å": ["H1–I(l) 3.33", "H1–I(l) 3.33", "H1–I(l) 4.14"], "structure_Å": "H1 0.00 0.00 0.89; Al(s) -1.36 0.96 -0.04; Ni(s) -0.47 -1.36 0.00; Ni(s) 1.13 0.89 0.00; I(l) -1.11 -2.84 2.23; I(l) 2.31 1.99 2.23; I(l) -3.20 2.27 2.20"}, "run_times": ["a search for a fragment's layers with the learned potential PET-MAD (74 atoms): 964 s on 16 vCPUs (AMD EPYC).", "anneals by molecular dynamics, and relaxations with a learned potential, and not DFT (68 atoms): 43 s on one shared H100.", "relaxations with a learned potential, and not DFT, 2 runs (68 to 69 atoms): 1 s each on one shared H100.", "rev-vdW-DF2 relaxation of a slab in our DFT code, 9 runs (68 to 69 atoms): 33 to 153 s each on 16 vCPUs (AMD EPYC, Intel Xeon).", "rev-vdW-DF2 single point on a slab in our DFT code, with a search for lower electronic states, 3 runs (68 to 69 atoms): 47 to 208 s each on 16 vCPUs (AMD EPYC, Intel Xeon).", "a search for a fragment's poses with the learned potential PET-MAD (65 atoms): 31 s on 16 vCPUs (AMD EPYC).", "a search for a fragment's poses among spectators with the learned potential PET-MAD (69 atoms): 131 s on 16 vCPUs (Intel Xeon).", "r²SCAN+rVV10 single point on a slab in our DFT code, with a search for lower electronic states, 2 runs (68 to 69 atoms): 89 to 133 s each on 16 vCPUs (AMD EPYC).", "optB88-vdW single point on a slab in our DFT code, with a search for lower electronic states, 2 runs (68 to 69 atoms): 29 to 48 s each on 16 vCPUs (AMD EPYC, Intel Xeon).", "RPBE single point on a slab in our DFT code, with a search for lower electronic states, 2 runs (68 to 69 atoms): 27 to 45 s each on 16 vCPUs (AMD EPYC).", "rev-vdW-DF2 force constants of an adsorbate by finite differences in our DFT code (69 atoms): 56 s on 16 vCPUs (AMD EPYC)."]}